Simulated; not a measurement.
{"formula": "Sb17S27", "space_group": "P1", "property": "Bader charges", "method": {"name": "r²SCAN+rVV10, with Bader's analysis of the density", "program": "our DFT code", "known_error": "In our tests on over 100 crystals, our DFT code's and VASP's mean charges of an element differed by 0.01 e in the median, and by about 0.3 e at most, in perchlorates, where our DFT code's match a calculation with all the electrons."}, "notes": ["Sites are numbered by element in the order of the structure's list, and are given only where an element's atoms differ by 0.05 e or more.", "A Bader charge is not an oxidation state: in a salt it's usually smaller, and in an alloy it also counts how the atoms share the space.", "Our own script averages the atoms' charges, and gives any maximum of the density on a bond between two like atoms of a non-metal or metalloid to those atoms.", "Electrons between the atoms, as in an electride, count as an atom's unless the density has a maximum there.", "The values leave out spin–orbit coupling."], "caution": "The crystal's structure or ground state is in some doubt; see the notes after the results.", "values": {"mean_charges_e": {"Sb": 1.27, "S": -0.8}, "charges_of_unlike_sites_e": {"Sb1": 1.27, "Sb2": 1.25, "Sb3": 1.27, "Sb4": 1.31, "Sb5": 1.28, "Sb6": 1.26, "Sb7": 1.26, "Sb8": 1.25, "Sb9": 1.29, "Sb10": 1.27, "Sb11": 1.28, "Sb12": 1.25, "Sb13": 1.27, "Sb14": 1.26, "Sb15": 1.26, "Sb16": 1.25, "Sb17": 1.38, "S1": -0.79, "S2": -0.8, "S3": -0.9, "S4": -0.73, "S5": -0.87, "S6": -0.78, "S7": -0.76, "S8": -0.79, "S9": -0.78, "S10": -0.79, "S11": -0.81, "S12": -0.86, "S13": -0.88, "S14": -0.78, "S15": -0.71, "S16": -0.77, "S17": -0.79, "S18": -0.77, "S19": -0.79, "S20": -0.85, "S21": -0.91, "S22": -0.88, "S23": -0.76, "S24": -0.75, "S25": -0.78, "S26": -0.8, "S27": -0.77}, "mean_basin_volumes_Å3": {"Sb": 21.1, "S": 27.0}}, "structure": {"cell": {"a": 8.629, "b": 8.636, "c": 15.226, "alpha": 104.27, "beta": 95.2, "gamma": 94.74}, "sites": [["Sb", "1a", 0, 0, 0], ["Sb", "1a", 0.0096, 0.6201, 0.4047], ["Sb", "1a", 0.0763, 0.2919, 0.5464], ["Sb", "1a", 0.1716, 0.9536, 0.6766], ["Sb", "1a", 0.2365, 0.2114, 0.2301], ["Sb", "1a", 0.2663, 0.6209, 0.8121], ["Sb", "1a", 0.3357, 0.3322, 0.0048], ["Sb", "1a", 0.4091, 0.6194, 0.5349], ["Sb", "1a", 0.5022, 0.2816, 0.6776], ["Sb", "1a", 0.5683, 0.5623, 0.2189], ["Sb", "1a", 0.5951, 0.9447, 0.8098], ["Sb", "1a", 0.6506, 0.2718, 0.4067], ["Sb", "1a", 0.664, 0.6637, -0.003], ["Sb", "1a", 0.7418, 0.9576, 0.5362], ["Sb", "1a", 0.8389, 0.6225, 0.682], ["Sb", "1a", 0.9236, 0.286, 0.8184], ["Sb", "1a", 0.9351, 0.8786, 0.2149], ["S", "1a", 0.0023, 0.3121, 0.9781], ["S", "1a", 0.0306, 0.9816, 0.5019], ["S", "1a", 0.1157, 0.6285, 0.6142], ["S", "1a", 0.215, 0.9501, 0.2759], ["S", "1a", 0.2216, 0.2713, 0.7347], ["S", "1a", 0.2909, 0.6218, 0.3826], ["S", "1a", 0.2834, 0.5013, 0.151], ["S", "1a", 0.2966, 0.9325, 0.8368], ["S", "1a", 0.2979, 0.0777, 0.0742], ["S", "1a", 0.3439, 0.6445, 0.9712], ["S", "1a", 0.3623, 0.3075, 0.5004], ["S", "1a", 0.4437, 0.9696, 0.6124], ["S", "1a", 0.5522, 0.6088, 0.7416], ["S", "1a", 0.5623, 0.2439, 0.2486], ["S", "1a", 0.615, 0.8167, 0.15], ["S", "1a", 0.6424, 0.977, 0.3828], ["S", "1a", 0.6255, 0.2627, 0.8389], ["S", "1a", 0.6356, 0.4043, 0.0719], ["S", "1a", 0.6708, 0.9686, 0.9702], ["S", "1a", 0.6901, 0.6429, 0.4883], ["S", "1a", 0.79, 0.2952, 0.6149], ["S", "1a", 0.8894, 0.942, 0.7405], ["S", "1a", 0.9241, 0.5871, 0.2445], ["S", "1a", 0.9327, 0.1407, 0.1519], ["S", "1a", 0.9562, 0.3105, 0.3868], ["S", "1a", 0.9585, 0.6019, 0.838], ["S", "1a", 0.9763, 0.7342, 0.062]], "relaxed_in": "r²SCAN+rVV10", "starting_structure": "a calculated one from the Materials Project"}, "ground_state": {"method": "r²SCAN+rVV10", "program": "our DFT code", "energy_above_hull_meV_per_atom": 71, "magnetic_order": "ferromagnetic", "kind_of_order_is_decided_in_this_method": false}, "notes_on_the_results": {"notes": ["The remaining notes are on the crystal's structure and ground state.", "The magnetic order is undecided, since a rougher run with opposed spins, which are slight within the atomic spheres, ended near or below parallel spins and wasn't followed up. DFT often gives a metal weak moments that the real one lacks, so this one's may not be real."]}, "run_times": {"this_property": ["Our DFT code, r²SCAN+rVV10 single point with Bader charges (44 atoms, 90 k-points, spin-polarised): 14 min on 16 vCPUs (AMD EPYC)."]}}